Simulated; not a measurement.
{"conductor": "RhSi (MnP type)", "space_group": "Pnma (62)", "shape": "a free-standing wire along [010]", "atoms_in_the_bare_cut's_repeat": "Rh5Si5", "nominal_diameter_nm_at_r²SCAN's_lattice": 0.75, "series": ["The wires of RhSi (MnP type) along [010]", "Conductors' bare wires of about 0.8 nm in diameter"], "about": "The ballistic conductance counts the channels that are open along the current, with the atoms at rest. It's the most that this perfect periodic structure could pass, with ideal contacts, and isn't a resistivity: a real line conducts far less once it's longer than a mean free path, and roughness can scatter its surface's states most.", "method": "Plane-wave PAW DFT in VASP, in r²SCAN, PBEsol, RPBE and PBEsol+SOC, at 450 eV, with the datasets Si and Rh_pv, about 11 Å of vacuum and no dipole correction. The structure is r²SCAN's, and in PBEsol and RPBE it's scaled evenly to that method's own bulk volume, without being relaxed again. PBEsol+SOC adds spin–orbit coupling to PBEsol's converged potential, without further self-consistency. The self-consistent run, which gives the work function, has a Gaussian smearing of 0.06 eV, and k-points that span 60 Å or more. In its fixed potential we took the bands and their slopes at 81 k-points in r²SCAN, on a mesh that is 4 times as fine near the Fermi level. Our own script then continued each level linearly across its cell of that mesh, found the chemical potential at 300 K, and averaged the number of open channels over the electrons' energies. The bulk's values are calculated likewise, along the same direction. The nominal diameter and cross-section are those of a cylinder that holds the conductor's atoms at the bulk's mean volume for an atom. The excess energy is at 0 K, over as much of the bulk crystal as its atoms make. 1 fΩ m² is 10⁻¹⁵ Ω m², and one quantum is 77.5 µS.", "structure_found_by": "Of the round cuts of about this diameter through the crystal, we took the one that breaks the fewest bonds for its girth and keeps near the formula, by a count of bonds and not by DFT. It keeps r²SCAN's bulk lattice along its axis, in the shortest repeat. PBEsol relaxed all its atoms, both as cut and from a shaken start with no symmetry. The shaken one ended no lower, to within 5 meV, so r²SCAN then relaxed the other. Longer repeats and other packings weren't searched, so it needn't be the lowest form, and a real wire might reconstruct or break up. r²SCAN's relaxation has 0.1 eV of smearing, and k-points that span 80 Å or more. With those it also tried a start with parallel moments and one with mixed signs. The cell is 0.004 eV lower with moments, so it was relaxed again with them, and the other methods start from those. Each method's final run also started from larger moments, whose state is taken, with no further relaxation, if it's over 3 meV lower. r²SCAN was also searched again with its final run's settings, from parallel and mixed moments, and the lowest settled state is taken if it's over 3 meV lower, in that method alone and with no further relaxation. Another magnetic order may be lower still.", "tests": "Our sums gave free electrons' exact conductance within 1% in one, two and three dimensions, but they can miscount at a node or a small gap, usually upwards, unless the mesh there is very fine. Several metals' bulk conductances are within about 1% of those that a second code, our DFT code, gave by another method, and CoSi's and CuAl2's within 3%. A finer mesh moved most tested bulks' by at most about 1%. In six wires, of Cu, Ru, Mo, NiAl, CoSi and NbAs, a cutoff of 600 eV, 5 Å more vacuum or denser k-points in the self-consistent run moved r²SCAN's conductance by at most 1.3%, its excess energy by 0.2% and its work function by 0.09 eV (2%). Two other settings matter more. ", "lab_check": "The conductance hasn't been checked against measurements. The work functions missed our check, on 24 clean faces of ten elements, in films of 1.5 nm or more, against Derry, Kern and Worth's recommended values (as arXiv:1902.07811 quotes them). On average r²SCAN's were 0.28 eV (5.9%) off, PBEsol's 0.20 eV (4.2%) and RPBE's 0.41 eV (8.7%), mostly too low, where our mark was 5%. Their changes between faces were 38 to 43% off, against a mark of 35%, though about 89% had the right sign.", "doubts": ["Some of these results are doubtful; see the notes after them."], "results": {"r²SCAN": {"ballistic_conductance_along": {"[010]": {"in_quanta_of_2e2_over_h": 2.72, "per_area_of_the_cross_section_per_fOhm_m2": 0.476, "the_bulk's_per_fOhm_m2": 0.377, "over_the_bulk's": 1.26, "quanta_with_the_chemical_potential_shifted_by_eV": {"-0.2": 3.05, "-0.1": 3.13, "+0.1": 3.71, "+0.2": 3.67}, "percent_in_the_up_spin": 46, "conductivity_over_the_bulk's_if_all_states_had_one_lifetime": 0.915}}, "density_of_states_at_the_chemical_potential_per_eV_and_atom_of_the_conductor": 0.434, "the_bulk's_density_of_states": 0.266, "work_function_eV": 4.29, "excess_energy_eV_per_atom": 1.07, "excess_energy_per_nominal_surface_J_m2": 2.35, "moments_in_the_atoms'_spheres_muB": {"least": -0.02, "most": 0.2, "sum": 0.34}}, "PBEsol": {"lengths_scaled_by": 0.9957, "ballistic_conductance_along": {"[010]": {"in_quanta_of_2e2_over_h": 3.76, "per_area_of_the_cross_section_per_fOhm_m2": 0.664, "the_bulk's_per_fOhm_m2": 0.382, "over_the_bulk's": 1.74, "quanta_with_the_chemical_potential_shifted_by_eV": {"-0.2": 3.03, "-0.1": 3.14, "+0.1": 4.08, "+0.2": 3.48}, "conductivity_over_the_bulk's_if_all_states_had_one_lifetime": 1.32}}, "density_of_states_at_the_chemical_potential_per_eV_and_atom_of_the_conductor": 0.589, "the_bulk's_density_of_states": 0.284, "work_function_eV": 4.37, "excess_energy_eV_per_atom": 1.127, "excess_energy_per_nominal_surface_J_m2": 2.5, "moments_in_the_atoms'_spheres_muB": "none"}, "RPBE": {"lengths_scaled_by": 1.0105, "ballistic_conductance_along": {"[010]": {"in_quanta_of_2e2_over_h": 3.84, "per_area_of_the_cross_section_per_fOhm_m2": 0.659, "the_bulk's_per_fOhm_m2": 0.365, "over_the_bulk's": 1.8, "quanta_with_the_chemical_potential_shifted_by_eV": {"-0.2": 2.88, "-0.1": 2.73, "+0.1": 3.72, "+0.2": 3.79}, "conductivity_over_the_bulk's_if_all_states_had_one_lifetime": 1.24}}, "density_of_states_at_the_chemical_potential_per_eV_and_atom_of_the_conductor": 0.676, "the_bulk's_density_of_states": 0.3, "work_function_eV": 4.18, "excess_energy_eV_per_atom": 0.886, "excess_energy_per_nominal_surface_J_m2": 1.91, "moments_in_the_atoms'_spheres_muB": "none"}, "PBEsol+SOC": {"lengths_scaled_by": 0.9957, "ballistic_conductance_along": {"[010]": {"in_quanta_of_2e2_over_h": 3.71, "per_area_of_the_cross_section_per_fOhm_m2": 0.655, "the_bulk's_per_fOhm_m2": 0.375, "over_the_bulk's": 1.75, "quanta_with_the_chemical_potential_shifted_by_eV": {"-0.2": 3.03, "-0.1": 3.2, "+0.1": 4.05, "+0.2": 3.7}, "conductivity_over_the_bulk's_if_all_states_had_one_lifetime": 1.39}}, "density_of_states_at_the_chemical_potential_per_eV_and_atom_of_the_conductor": 0.582, "the_bulk's_density_of_states": 0.286}}, "agreement_on_the_conductance_per_area": {"[010]": {"range_across_methods_as_percent_of_their_mean": 31, "it_is": "above the bulk's in every method"}}, "inside_the_wire": {"about": "In r²SCAN. The shares of the conductance along [010] weigh each state by its projections on the atoms' spheres, which favour d orbitals.", "a_bond_joins_atoms_of_the_ideal_cut_within_A": 2.89, "percent_of_the_bulk's_bonds_lost": 32, "mean_change_in_a_bond's_length_percent": -2.3, "widest_distance_across_between_nuclei_A": 6.6, "percent_of_atoms_that_lost_a_bond": 80, "percent_of_the_conductance_on_those": 85}, "structure_in_r²SCAN": {"repeat_A": [[3.0909, 0.0, 0.0]], "currents'_directions": {"[010]": [1.0, 0.0, 0.0]}, "atoms_A": [["Rh", 2.318, 3.908, 8.248], ["Si", 2.318, 5.557, 6.488], ["Rh", 0.773, 3.867, 5.901], ["Si", 0.773, 2.187, 7.493], ["Si", 0.773, 4.922, 9.88], ["Rh", 2.318, 6.556, 8.802], ["Si", 0.773, 7.584, 7.393], ["Rh", 0.773, 6.796, 5.298], ["Si", 2.318, 2.919, 10.432], ["Rh", 2.318, 1.204, 8.873]], "their_moments_muB": [0.06, 0.0, -0.02, 0.0, 0.0, 0.09, 0.0, 0.01, 0.0, 0.19]}, "notes_on_the_results": {"doubts": ["It has moments in r²SCAN, unlike the bulk in these runs. r²SCAN tends to overestimate a metal's moments, so they may be too large or spurious.", "The methods differ by over half on the largest moment, which is part of their spread.", "Its moments gain only 4 meV, on few k-points, and weren't checked on denser ones, which removed some such gains in other wires."]}, "run_times": ["r²SCAN relaxation of a bulk crystal, in VASP, 2 runs (8 atoms): 137 to 360 s each on 16 vCPUs (AMD EPYC).", "r²SCAN bands of a bulk crystal, in VASP (8 atoms): 3,902 s on 32 vCPUs (AMD EPYC).", "PBEsol relaxation of a bulk crystal, in VASP, 2 runs (8 atoms): 53 to 428 s each on 16 vCPUs (AMD EPYC).", "PBEsol bands of a bulk crystal, in VASP (8 atoms): 1,360 s on 32 vCPUs (Intel Xeon).", "RPBE relaxation of a bulk crystal, in VASP, 2 runs (8 atoms): 86 to 319 s each on 16 vCPUs (AMD EPYC).", "RPBE bands of a bulk crystal, in VASP (8 atoms): 1,220 s on 32 vCPUs (AMD EPYC).", "PBEsol bands with spin–orbit coupling of a bulk crystal, in VASP (8 atoms): 7,324 s on 32 vCPUs (Intel Xeon).", "PBEsol relaxation of a wire, in VASP, 2 runs (10 atoms): 126 to 157 s each on 16 vCPUs (AMD EPYC).", "r²SCAN relaxation of a wire, in VASP, 2 runs (10 atoms): 316 to 369 s each on 16 vCPUs (AMD EPYC, Intel Xeon).", "r²SCAN single point of a wire, in VASP, 5 runs (10 atoms): 327 to 605 s each on 16 vCPUs (AMD EPYC, Intel Xeon).", "r²SCAN bands of a wire, in VASP (10 atoms): 2,373 s on 16 vCPUs (AMD EPYC).", "r²SCAN single point of a bulk crystal, in VASP (8 atoms): 422 s on 16 vCPUs (AMD EPYC).", "PBEsol bands of a wire, in VASP (10 atoms): 964 s on 16 vCPUs (AMD EPYC).", "PBEsol single point of a wire, in VASP (10 atoms): 87 s on 16 vCPUs (AMD EPYC).", "PBEsol single point of a bulk crystal, in VASP (8 atoms): 179 s on 16 vCPUs (AMD EPYC).", "RPBE bands of a wire, in VASP (10 atoms): 764 s on 16 vCPUs (AMD EPYC).", "RPBE single point of a wire, in VASP (10 atoms): 154 s on 16 vCPUs (AMD EPYC).", "RPBE single point of a bulk crystal, in VASP (8 atoms): 186 s on 16 vCPUs (AMD EPYC).", "PBEsol bands with spin–orbit coupling of a wire, in VASP (10 atoms): 1,128 s on 16 vCPUs (AMD EPYC)."]}